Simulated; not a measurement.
{"property": "migration barrier, by several methods", "host": "MoS2", "host_structure": "bulk 2H", "defect": "interstitial Fe", "charge": 1, "unpaired_electrons": 3, "definition": "The highest point of the lowest path that was found on which the guest can travel without end in at least one direction, counted from the defect's lowest form (a form is a relaxed local minimum), at a fixed charge and spin. As for diffusion in equilibrium, the path needn't pass through that form, though a guest that starts there has to get out of it first. The guest may take a host atom's site while that atom stays beside it (within 3.3 Å for the lowest form, unless the path has a lower one, and about 4.7 Å on the way, or 0.3 Å more in the larger cell). It leaves out the energy to form the defect, and any trapping at others. That path is r²SCAN's, for travel within the (0 0 1) plane. A rough first look in r²SCAN tried the charges +3, +2, +1 and 0, and set aside +3, for which it had no lowest form that held its carriers. This one was taken as the lowest of the rest over part of the gap. It needn't be the stable one at a given Fermi level.", "in_every_method": "The structures are r²SCAN's, in fixed supercells on the host's measured lattice (Physical Review B 65, 092105, 2002), and the other methods' values are at those. A method shares the doubts of those that it builds on. There is no zero-point, thermal or spin–orbit term, and the two functionals have no added dispersion term. The number of unpaired electrons is held. A charged cell has a uniform background, and no correction, which would nearly cancel in a barrier.", "check_against_measurements": "Only the two functionals were set against measurements of anything like this defect. The search can miss a lower form or path, which no later method would mend, and a measured barrier can include trapping or be along a harder direction.", "methods": [{"method": "r²SCAN", "program": "dft", "how": "Plane-wave PAW DFT, on the host's measured lattice (Physical Review B 65, 092105, 2002), with the supercell fixed and all atoms free, but for one far atom in each layer, whose two coordinates along the layer were fixed to keep the layers in register. Forms were relaxed from many starts and joined by climbing-image elastic bands, in r²SCAN at 420 eV, in 72 sites with one mean-value k-point. The search then went on from its low forms and hops in 192 sites with one mean-value k-point. In all it took 128 relaxations and 63 bands in r²SCAN. r²SCAN's barrier is from single points on the deciding structures, at 520 eV with 2×2×2 k-points. Those runs were made earlier, and aren't among the times below.", "known_error": "It missed 10 loosely measured barriers of interstitials, most in nitrides, by 0.43 eV on average (at worst 1.15 too low).", "barrier_eV": 0.46}, {"method": "HSE06", "program": "dft", "how": "r²SCAN's value, plus the change from r²SCAN to HSE06 in self-consistent single points, in 72 sites at 520 eV with one mean-value k-point.", "known_error": "With its own structures it did about as well as r²SCAN on those.", "barrier_eV": 0.37}, {"method": "RPA+ on r²SCAN's orbitals", "program": "dft", "how": "r²SCAN's value, plus the change from r²SCAN to exact exchange with random-phase correlation and a local short-range correction, evaluated once on r²SCAN's orbitals. That is for the whole cell of 72 sites at 500 eV, without the cores' correlation, at the one k-point (½, ½, 0).", "known_error": "It wasn't checked on this sort of defect, and was no nearer than r²SCAN to other guests' measured barriers. Another k-point moved its change by up to 0.24 eV in a test with a small gap, and by 0.03 or less in four others.", "barrier_eV": 0.38, "each_run_with_its_scf": ["35.0 minutes on 32 vCPUs, with 30 GiB", "42.7 minutes on 32 vCPUs, with 30 GiB"]}, {"method": "RPA+ on HSE06's orbitals", "program": "dft", "how": "HSE06's value, plus the change from HSE06 to exact exchange with random-phase correlation and a local short-range correction, evaluated once on HSE06's orbitals. That is for the whole cell of 72 sites at 500 eV, without the cores' correlation, at the one k-point (½, ½, 0).", "known_error": "It wasn't checked on this sort of defect, and was no nearer than r²SCAN to other guests' measured barriers. Other k-points moved its change by up to 0.05 eV in five hops in Si and Ge.", "doubts": ["Some of these results are doubtful; see the notes after them."], "barrier_eV": 0.35, "each_run_with_its_scf": ["63.9 minutes on 32 vCPUs, with 39 GiB", "54.5 minutes on 32 vCPUs, with 39 GiB"], "notes_on_the_results": {"doubts": ["The program warned of gap_may_close, as given below."]}}, {"method": "CCSD(T) embedded in RPA+", "program": "dft", "how": "The value in RPA+ on HSE06's orbitals, plus the change when coupled cluster with singles, doubles and perturbative triples replaces it for 47 electrons on and around 1 Fe and 4 S, in the same cell and at the same k-point. It keeps about 8 to 11 virtual natural orbitals for each occupied one, with an MP2 correction for more. The rest of the crystal stays in RPA+.", "known_error": "It wasn't checked on this sort of defect, and was no nearer than r²SCAN to other guests' measured barriers. A larger region or more virtual orbitals moved it by up to 0.03 eV in five simple closed-shell hops.", "doubts": ["Some of these results are doubtful; see the notes after them."], "barrier_eV": 0.46, "each_run_with_its_scf_and_rpa": ["104.5 minutes on 32 vCPUs, with 42 GiB", "117.5 minutes on 32 vCPUs, with 42 GiB"], "notes_on_the_results": {"doubts": ["The program warned of embedding_open_shell_cut and gap_may_close, as given below."]}}], "warnings_in_those_runs": {"gap_may_close": "In an SCF for embedding: The band gap may be spurious or overestimated because this calculation uses exact exchange with too few k-points.", "correlation_precision": "With these settings, the correlated method runs partly below double precision.", "embedding_open_shell_cut": "Energy differences, such as spin gaps, can be wrong by several tenths of an eV."}, "structures": {"about": "r²SCAN's places in the smaller cell, in Å, of the atoms near the change, at the minimum and then at the saddle, where like atoms are paired by nearness. The saddle needn't lie beside the minimum, so the arrows needn't show a single hop, and an atom's periodic image may be nearer to the guest than the place that is shown. A star marks CCSD(T)'s region.", "unit_cell_ang": [[3.169, 0.0, 0.0], [-1.585, 2.744, 0.0], [0.0, 0.0, 12.324]], "supercell_ang": [[9.507, 5.489, 0.0], [0.0, -10.978, 0.0], [0.0, 0.0, -12.324]], "atoms": ["Fe* 0.00 0.00 0.00 → 0.03 0.84 -0.11", "S* 0.00 0.00 -2.12 → -0.01 -0.03 -2.06", "S* 1.62 0.94 1.19 → 1.71 0.97 1.25", "S* -1.62 0.94 1.20 → -1.73 0.97 1.21", "S* 0.00 -1.87 1.19 → 0.00 -1.79 1.15", "Mo 0.00 0.00 2.77 → 0.00 0.05 2.73", "S 1.58 2.73 -1.99 → 1.57 2.72 -1.93", "S -1.59 2.73 -1.99 → -1.58 2.71 -1.94", "S 0.00 3.66 1.16 → 0.00 3.67 1.19"]}, "run_times": ["r²SCAN single point, in the DFT code, 2 runs (73 atoms): 25 to 26 s each on 16 vCPUs (AMD EPYC).", "HSE06 single point, in the DFT code, 2 runs (73 atoms): 247 to 268 s each on 16 vCPUs (AMD EPYC).", "RPA+ single point on r²SCAN's orbitals, in the DFT code, 2 runs (73 atoms): 2,099 to 2,562 s each on 32 vCPUs (AMD EPYC).", "RPA+ single point on HSE06's orbitals, in the DFT code, 2 runs (73 atoms): 3,271 to 3,837 s each on 32 vCPUs (AMD EPYC).", "CCSD(T) within RPA+ single point on HSE06's orbitals, in the DFT code, 2 runs (73 atoms): 6,271 to 7,054 s each on 32 vCPUs (AMD EPYC)."]}